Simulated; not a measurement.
{"formula": "AgPtAsO6", "space_group": "P-31c", "property": "magnetic ordering temperature, exchange couplings and magnons", "method": {"name": "r²SCAN linear response, with a classical Monte Carlo", "program": "The DFT code and UppASD 6.0.2"}, "notes": ["These values belong to the calculated collinear order, which may well not be the real one, and another order would have others.", "The spins are turned slightly, with all the electrons free to relax, and the energy is mapped on E = −Σ J e·e over pairs of unit vectors, so a positive J favours parallel spins.", "The Curie–Weiss temperature is much rougher than an ordering temperature, and can have the wrong sign where couplings compete.", "A coupling's neighbours are the number of such pairs that an atom of its first site has, on average.", "The values leave out spin–orbit coupling.", "The remaining notes are on the crystal's structure and ground state.", "Without a U, r²SCAN can turn an insulating oxide or halide with moments into a metal.", "r²SCAN can give a metal moments that are too large, or that the real one lacks, and can choose the wrong order."], "caution": "Some of these results are doubtful; see the notes after them.", "values": {"neel_temperature_K": 114, "mean_field_temperature_K": 135, "curie_weiss_temperature_K": -58, "model_keeps_the_order": true, "magnon_bandwidth_meV": 77, "fastest_magnon_speed_km_per_s": 51, "slowest_magnon_speed_km_per_s": 29, "mean_spins_with_what_they_induce_μB": {"Ag": 0.98}, "chief_couplings": [{"pair": "Ag–Ag", "distance_Å": 4.62, "neighbours": 2, "spins": "opposed", "J_meV": -5.03}, {"pair": "Ag–Ag", "distance_Å": 5.04, "neighbours": 6, "spins": "parallel", "J_meV": 0.54}, {"pair": "Ag–Ag", "distance_Å": 6.84, "neighbours": 6, "spins": "opposed", "J_meV": -2.64}, {"pair": "Ag–Ag", "distance_Å": 6.84, "neighbours": 6, "spins": "opposed", "J_meV": 0.24}, {"pair": "Ag–Ag", "distance_Å": 8.73, "neighbours": 6, "spins": "parallel", "J_meV": 0.47}, {"pair": "Ag–Ag", "distance_Å": 9.88, "neighbours": 12, "spins": "opposed", "J_meV": 0.11}, {"pair": "Ag–Ag", "distance_Å": 10.52, "neighbours": 6, "spins": "parallel", "J_meV": 0.71}, {"pair": "Ag–Ag", "distance_Å": 10.52, "neighbours": 6, "spins": "parallel", "J_meV": 0.02}]}, "structure": {"cell": {"a": 5.041, "c": 9.232}, "sites": [["Ag", "2b", 0, 0, 0], ["Pt", "2c", "1/3", "2/3", 0.25], ["As", "2d", "2/3", "1/3", 0.25], ["O", "12i", 0.0185, 0.379, 0.6369]], "relaxed_in": "r²SCAN", "starting_structure": "a calculated one from the Alexandria database"}, "ground_state": {"method": "r²SCAN", "program": "dft", "energy_above_hull_meV_per_atom": 60, "magnetic_order": "antiferromagnetic"}, "notes_on_the_results": {"notes": ["An oxide or a halide without a gap is often a false metal, whose couplings can be far from the real crystal's.", "In this calculation it is a metal. Divalent silver is like divalent copper, for which KCuF₃ came out over four times too warm, and it has hardly been tested here.", "All of one atom's couplings add up to: Ag +34.9 meV. In such a sum each counts as positive where it favours this order. The model fades them out between 12 and 24 Å, and each sum is of the faded ones, though the chief couplings are given whole. In the model, parallel spins lie 25 meV per spin above this order, with the structure held.", "In the model this order is stable against every small turn, so no spiral, canting or other order lies lower.", "Moments this small change their size as they turn, which the model leaves out, so the temperatures may be wrong by a factor of two or more.", "The magnons are from linear spin-wave theory without anisotropy. The higher magnons would be broadened by the electrons' spin flips. The model holds these small moments at a fixed size, so its magnons may be far off.", "The response is on a k-mesh of 600 points, with a smearing of 0.1 eV. The DFT code warned that this smearing is too wide for a gap on that mesh, so the couplings may be far from those at 0 K.", "A metal's distant couplings converge slowly. In our test on 142 metals of up to 16 atoms, by the force theorem, a k-mesh 1.5 times as fine, with the couplings faded out by 36 Å, changed the mean-field temperature by a median 1%. It changed those stiffnesses and magnon speeds that we would give as values by a median 3%, and one in ten by over 14%, and it reversed the order's stability against small turns in 9 of the metals."]}, "run_times": {"this_property": ["r²SCAN single point (18 atoms, 75 k-points, spin-polarised, light settings): 15 s on 4 vCPUs (AMD EPYC).", "r²SCAN single point with exchange couplings (18 atoms, 600 k-points, spin-polarised): 4.1 min on 16 vCPUs (Intel Xeon).", "UppASD, classical Heisenberg Monte Carlo temperature scan with the model's ground state and spin waves (2 spins and 598 couplings per cell, supercells of some thousands of spins): 3.9 min on 2 vCPUs (AMD EPYC).", "Together these used 74 vCPU-minutes."]}}